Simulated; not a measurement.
{"material": "P6₂22 TaGe₂(10-10) on Pnma Ni₂Si(100)", "family": "joints between two conductors", "design": {"substrate": "Ni2Si", "film": "TaGe2", "fit": 1}, "method": "One abrupt interface between two stoichiometric slabs in vacuum, at 0 K, with the film strained to the substrate. Indices are on the axes of each space group's standard setting. Each crystal was relaxed beforehand in r²SCAN+rVV10 in VASP. The learned potential PET-MAD ranked its faces and endings, and with D3 chose the arrangement, and but for magnetic metals and some other magnets set the film's thinning and inner displacements and each slab's far face, which DFT holds as they are. r²SCAN+rVV10 in our DFT code (PAW, 480 eV, dipole correction) relaxed up to 6 Å on each side of the interface, and the same atoms of each slab alone, for up to three pairs of endings. The values are those of the pair with the highest work of separation less the cost of its two cuts, which is the potential's less what the bare slabs gain in DFT.", "check_against_measurements": {"summary": "The works were compared with published values for 30 pairs. The 6 pairs of solid elements, whose values rest on estimated surface energies, were 0.27 J/m² off (root mean square), but the 24 of a metal on a carbide, nitride or boride, mostly measured as liquid drops and then raised by 28% (the median by which the solid metals' calculated surface energies exceed their liquids' measured surface tensions), were 1.3 J/m² too high on average, and their differences hardly beat predicting none (1.15 against 1.26 J/m²). The work functions of 41 faces, nearly all of elements, were 0.31 eV off, and 0.11 eV too low on average. Works between other compounds, and the distance, are unchecked. About a fifth of the library was added after this comparison: most of its magnets, ordered alloys and semimetals, every crystal of over 24 atoms, and those with Pr, Nd or a noble gas.", "properties": {"work of separation": {"bar": "missed, with an error in a change of 1.18 J/m², against a bar of 0.45 and 1.44 for predicting no change", "least_change_taken_as_resolved": "1.45 J/m²"}, "contact potential": {"bar": "missed, with an error in a change of 0.41 eV, against a bar of 0.30 and 0.82 for predicting no change", "least_change_taken_as_resolved": "0.45 eV"}}}, "warnings": ["Nothing tests how far the two crystals would react in time, or whether this interface could be grown. Other faces, endings or oxygen contents can give very different values."], "caution": "Some of these results are doubtful; see the notes after them.", "substrate": {"formula": "Ni2Si", "space_group": "Pnma", "lattice_lengths_A": [4.913, 3.698, 6.996], "face": "(100)", "cells_in_the_ending": 1, "outer_planes_before_relaxing": "Ni, Ni at 0.4 Å, NiSi at 1.1 Å, NiSi at 1.7 Å", "on_the_relaxed_bare_face": "each element's outermost atom lies at a depth of 0.0 Å for Ni and 0.8 Å for Si", "bare_work_function_eV": 4.59}, "film": {"formula": "TaGe2", "space_group": "P6_222", "lattice_lengths_A": [4.948, 4.948, 6.731], "face": "(10-10)", "cells_in_the_ending": 1, "outer_planes_before_relaxing": "Ta, Ge₂ at 0.7 Å, Ge at 1.4 Å, Ta₂ at 2.1 Å", "on_the_relaxed_bare_face": "each element's outermost atom lies at a depth of 0.0 Å for Ta and 0.1 Å for Ge", "note": "The lattice lengths are the unstrained crystal's, and the bare levels the strained film's.", "bare_work_function_eV": 4.0}, "fit": "3 cells of TaGe₂(10-10) on 4 of Ni₂Si(100), with [0001] along [001], in 103.5 Å² and 201 atoms; the film is strained by +3.9% and −0.4% in the plane and −0.8% along its normal", "values": {"work_of_separation_J_per_m2": 3.52, "shortest_distance_across_A": 2.23, "contact_potential_eV": -0.59}, "standard_errors": {}, "definitions": {"work_of_separation_J_per_m2": "The energy to part the interface into two relaxed slabs, with the film still strained.", "shortest_distance_across_A": "The shortest distance between an atom of the substrate and one of the film.", "contact_potential_eV": "The film's work function less the substrate's, on the bare faces that join."}, "search": ["the learned potential PET-MAD, with D3's dispersion, relaxed 48 placings of 6 pairs of endings, and has a work of separation of 3.81 J/m² for this one", "Ni₂Si ends, before relaxing and in one cell of its face, in Ni, Ni at 0.4 Å, NiSi at 1.1 Å, NiSi at 1.7 Å", "TaGe₂ ends, before relaxing and in one cell of its face, in Ta, Ge₂ at 0.7 Å, Ge at 1.4 Å, Ta₂ at 2.1 Å", "TaGe₂ is chiral, and the search may have laid it in either hand"], "other_endings": ["in the same DFT with Ni₂Si ending in Ni, NiSi at 0.7 Å, NiSi at 1.3 Å, Ni at 2.0 Å, which ranks 0.25 J/m² behind: contact potential −0.84 eV and work of separation 3.19 J/m², with a bare work function of 4.84 eV for Ni₂Si and Ge–Ni nearest across (its joined cell's furthest atom, of Ni, moved 0.98 Å)", "in the same DFT with TaGe₂ ending in Ge₂, Ge at 0.7 Å, Ta₂ at 1.4 Å, Ge at 2.2 Å, which ranks 0.34 J/m² behind: contact potential +0.09 eV and work of separation 3.19 J/m², with a bare work function of 4.68 eV for TaGe₂ and Ge–Ni nearest across (its joined cell's furthest atom, of Ni, moved 1.83 Å; less sure, for a rearranged joined cell)"], "bonding": "shortest distance across 2.23 Å (Ge–Ni, the film's atom first); contacts within 1.17 times their covalent radii and 0.7 Å of both atoms' shortest: Ge–Ni 21.3 per nm² at 2.23–2.81 Å, Ta–Ni 15.5 per nm² at 2.47–3.08 Å, Ge–Si 1.9 per nm² at 2.61–2.66 Å, Ta–Si 4.8 per nm² at 2.63–3.21 Å", "structure": {"cell_A": [[0.0, 6.996, 0.0], [-14.792, 0.0, 0.0], [0.0, 0.0, 38.4]], "symbols": "Ni Si Si Ni Ni Ni Ni Si Si Ni Ni Ni Ni Si Si Ni Ni Ni Ni Si Si Ni Ni Ni Ni Si Si Ni Ni Ni Ni Si Si Ni Ni Ni Ni Si Si Ni Ni Ni Ni Si Si Ni Ni Ni Ni Si Si Ni Ni Ni Ni Si Si Ni Ni Ni Ni Si Si Ni Ni Ni Ni Si Si Ni Ni Ni Ni Si Si Ni Ni Ni Ni Si Si Ni Ni Ni Ni Si Si Ni Ni Ni Ni Si Si Ni Ni Ni Ni Si Si Ni Ni Ni Ni Si Si Ni Ni Ni Ni Si Si Ni Ni Ni Ni Si Si Ni Ni Ni Ge Ge Ge Ta Ta Ge Ge Ge Ta Ge Ge Ge Ta Ta Ge Ge Ge Ta Ge Ge Ge Ta Ta Ge Ge Ge Ta Ge Ge Ge Ta Ta Ge Ge Ge Ta Ge Ge Ge Ta Ta Ge Ge Ge Ta Ge Ge Ge Ta Ta Ge Ge Ge Ta Ge Ge Ge Ta Ta Ge Ge Ge Ta Ge Ge Ge Ta Ta Ge Ge Ge Ta Ge Ge Ge Ta Ta Ge Ge Ge Ta", "substrate_atoms": 120, "positions_from_the_learned_potential_A": [[-10.17, 0.46, 7.26], [-10.17, 2.73, 7.34], [-8.32, 6.28, 7.72], [-8.32, 3.98, 7.85], [-8.32, 1.61, 8.41], [-10.17, 5.44, 8.81], [-10.17, 3.05, 9.61], [-10.17, 0.75, 9.57], [-8.32, 4.26, 10.12], [-8.32, 6.56, 10.2], [-8.32, 1.97, 10.91], [-10.17, 4.97, 11.31], [-10.17, 0.42, 11.88], [-10.17, 2.7, 12.09], [-8.32, 6.2, 12.49], [-8.32, 3.92, 12.68], [-8.33, 1.45, 13.23], [-10.19, 5.47, 13.71], [-10.2, 3.06, 14.36], [-10.18, 0.74, 14.39], [-8.32, 4.22, 14.98], [-8.31, 6.52, 14.96], [-8.31, 1.93, 15.53], [-10.11, 5.06, 16.21], [-10.27, 0.56, 16.66], [-10.03, 2.86, 16.78], [-8.36, 6.39, 17.2], [-8.34, 4.25, 17.96], [-8.35, 1.69, 17.85], [-10.05, 6.23, 18.76], [-6.47, 0.46, 7.26], [-6.47, 2.73, 7.34], [-4.62, 6.28, 7.72], [-4.62, 3.98, 7.85], [-4.62, 1.61, 8.41], [-6.47, 5.44, 8.81], [-6.47, 3.05, 9.61], [-6.47, 0.75, 9.57], [-4.62, 4.26, 10.12], [-4.62, 6.56, 10.2], [-4.62, 1.97, 10.91], [-6.47, 4.97, 11.31], [-6.47, 0.42, 11.88], [-6.47, 2.7, 12.09], [-4.62, 6.2, 12.49], [-4.62, 3.92, 12.68], [-4.6, 1.48, 13.3], [-6.46, 5.47, 13.69], [-6.44, 3.07, 14.37], [-6.47, 0.77, 14.4], [-4.63, 4.28, 15.02], [-4.63, 6.59, 14.98], [-4.56, 2.03, 15.76], [-6.55, 5.04, 16.16], [-6.45, 0.49, 16.71], [-6.61, 2.82, 16.96], [-4.53, 6.27, 17.15], [-4.77, 3.95, 17.53], [-4.74, 1.46, 18.16], [-5.15, 6.13, 19.19], [-2.77, 0.46, 7.26], [-2.77, 2.73, 7.34], [-0.92, 6.28, 7.72], [-0.92, 3.98, 7.85], [-0.92, 1.61, 8.41], [-2.77, 5.44, 8.81], [-2.77, 3.05, 9.61], [-2.77, 0.75, 9.57], [-0.92, 4.26, 10.12], [-0.92, 6.56, 10.2], [-0.93, 1.97, 10.91], [-2.77, 4.97, 11.31], [-2.77, 0.42, 11.88], [-2.77, 2.7, 12.09], [-0.92, 6.2, 12.49], [-0.92, 3.92, 12.68], [-0.9, 1.45, 13.34], [-2.75, 5.53, 13.73], [-2.76, 3.08, 14.35], [-2.74, 0.8, 14.51], [-0.92, 4.29, 14.98], [-0.91, 6.57, 15.19], [-0.94, 2.06, 15.84], [-2.77, 5.01, 16.15], [-2.67, 0.52, 16.83], [-2.82, 2.75, 17.28], [-0.91, 6.25, 17.53], [-0.94, 3.94, 17.55], [-0.57, 1.54, 18.49], [-2.96, 5.12, 18.59], [-13.87, 0.46, 7.26], [-13.87, 2.73, 7.34], [-12.02, 6.28, 7.72], [-12.02, 3.98, 7.85], [-12.02, 1.61, 8.41], [-13.87, 5.44, 8.81], [-13.87, 3.05, 9.61], [-13.87, 0.75, 9.57], [-12.02, 4.26, 10.12], [-12.02, 6.56, 10.2], [-12.02, 1.97, 10.91], [-13.87, 4.97, 11.31], [-13.87, 0.42, 11.88], [-13.87, 2.7, 12.09], [-12.02, 6.2, 12.49], [-12.02, 3.92, 12.68], [-12.06, 1.46, 13.32], [-13.88, 5.54, 13.74], [-13.88, 3.07, 14.36], [-13.88, 0.8, 14.61], [-12.0, 4.27, 14.99], [-12.03, 6.57, 15.08], [-12.08, 2.03, 15.78], [-13.83, 4.91, 16.17], [-13.8, 0.35, 16.91], [-13.85, 2.68, 17.08], [-11.94, 6.04, 17.31], [-11.92, 3.76, 17.6], [-10.61, 1.93, 18.84], [-13.79, 5.21, 18.58], [-1.24, 5.15, 31.14], [-4.15, 2.75, 31.13], [-2.7, 0.45, 30.54], [-3.87, 5.16, 29.77], [-1.54, 2.74, 29.78], [-0.23, 0.46, 29.24], [-3.97, 2.78, 28.4], [-1.43, 5.13, 28.41], [-2.71, 0.45, 27.67], [-3.96, 5.12, 27.02], [-1.44, 2.79, 27.03], [-0.24, 0.45, 26.38], [-1.47, 5.12, 25.6], [-3.94, 2.78, 25.6], [-2.7, 0.45, 24.86], [-1.49, 2.79, 24.16], [-3.91, 5.11, 24.18], [-0.24, 0.46, 23.48], [-1.51, 5.11, 22.77], [-3.91, 2.8, 22.8], [-2.7, 0.44, 22.16], [-3.93, 5.14, 21.37], [-1.53, 2.75, 21.35], [-0.25, 0.43, 20.59], [-3.88, 3.0, 19.81], [-1.15, 5.04, 19.9], [-2.75, 0.5, 19.46], [-6.17, 5.15, 31.14], [-9.08, 2.75, 31.13], [-7.63, 0.45, 30.54], [-8.8, 5.16, 29.77], [-6.47, 2.74, 29.78], [-5.16, 0.46, 29.24], [-8.9, 2.78, 28.4], [-6.36, 5.13, 28.41], [-7.64, 0.45, 27.67], [-8.89, 5.12, 27.02], [-6.37, 2.79, 27.03], [-5.17, 0.45, 26.38], [-6.4, 5.12, 25.6], [-8.87, 2.78, 25.6], [-7.64, 0.45, 24.86], [-6.43, 2.8, 24.21], [-8.83, 5.11, 24.17], [-5.16, 0.45, 23.55], [-6.4, 5.12, 22.76], [-8.86, 2.79, 22.81], [-7.64, 0.41, 22.22], [-8.85, 5.11, 21.36], [-6.44, 2.74, 21.53], [-5.08, 0.71, 20.78], [-8.64, 2.75, 19.92], [-6.68, 4.56, 19.69], [-7.47, 0.16, 19.57], [-11.1, 5.15, 31.14], [-14.01, 2.75, 31.13], [-12.56, 0.45, 30.54], [-13.73, 5.16, 29.77], [-11.4, 2.74, 29.78], [-10.09, 0.46, 29.24], [-13.83, 2.78, 28.4], [-11.29, 5.13, 28.41], [-12.57, 0.45, 27.67], [-13.82, 5.12, 27.02], [-11.3, 2.79, 27.03], [-10.1, 0.45, 26.38], [-11.33, 5.12, 25.6], [-13.8, 2.78, 25.6], [-12.57, 0.45, 24.86], [-11.37, 2.79, 24.16], [-13.77, 5.11, 24.16], [-10.11, 0.44, 23.48], [-11.34, 5.13, 22.75], [-13.78, 2.78, 22.74], [-12.56, 0.46, 22.08], [-13.78, 5.14, 21.39], [-11.35, 2.8, 21.38], [-10.08, 0.47, 20.7], [-13.72, 3.0, 19.72], [-11.61, 4.89, 19.75], [-12.63, 0.59, 19.31]], "relaxed_positions_A": [[-10.17, 0.46, 7.26], [-10.17, 2.73, 7.34], [-8.32, 6.28, 7.72], [-8.32, 3.98, 7.85], [-8.32, 1.61, 8.41], [-10.17, 5.44, 8.81], [-10.17, 3.05, 9.61], [-10.17, 0.75, 9.57], [-8.32, 4.26, 10.12], [-8.32, 6.56, 10.2], [-8.32, 1.97, 10.91], [-10.17, 4.97, 11.31], [-10.17, 0.42, 11.88], [-10.17, 2.7, 12.09], [-8.32, 6.2, 12.49], [-8.32, 3.92, 12.68], [-8.33, 1.42, 13.27], [-10.19, 5.54, 13.75], [-10.2, 3.09, 14.35], [-10.19, 0.79, 14.51], [-8.33, 4.28, 14.95], [-8.31, 6.55, 15.06], [-8.3, 2.03, 15.59], [-10.13, 5.04, 16.25], [-10.29, 0.54, 16.74], [-10.06, 2.84, 16.86], [-8.37, 6.35, 17.3], [-8.36, 4.2, 18.0], [-8.39, 1.64, 17.91], [-10.01, 6.24, 18.86], [-6.47, 0.46, 7.26], [-6.47, 2.73, 7.34], [-4.62, 6.28, 7.72], [-4.62, 3.98, 7.85], [-4.62, 1.61, 8.41], [-6.47, 5.44, 8.81], [-6.47, 3.05, 9.61], [-6.47, 0.75, 9.57], [-4.62, 4.26, 10.12], [-4.62, 6.56, 10.2], [-4.62, 1.97, 10.91], [-6.47, 4.97, 11.31], [-6.47, 0.42, 11.88], [-6.47, 2.7, 12.09], [-4.62, 6.2, 12.49], [-4.62, 3.92, 12.68], [-4.6, 1.44, 13.34], [-6.46, 5.55, 13.73], [-6.45, 3.1, 14.33], [-6.47, 0.83, 14.53], [-4.63, 4.3, 14.97], [-4.63, 6.6, 15.07], [-4.56, 2.13, 15.82], [-6.54, 4.95, 16.2], [-6.47, 0.44, 16.77], [-6.59, 2.74, 17.11], [-4.55, 6.22, 17.24], [-4.79, 3.93, 17.7], [-4.73, 1.42, 18.2], [-5.12, 6.1, 19.3], [-2.77, 0.46, 7.26], [-2.77, 2.73, 7.34], [-0.92, 6.28, 7.72], [-0.92, 3.98, 7.85], [-0.92, 1.61, 8.41], [-2.77, 5.44, 8.81], [-2.77, 3.05, 9.61], [-2.77, 0.75, 9.57], [-0.92, 4.26, 10.12], [-0.92, 6.56, 10.2], [-0.93, 1.97, 10.91], [-2.77, 4.97, 11.31], [-2.77, 0.42, 11.88], [-2.77, 2.7, 12.09], [-0.92, 6.2, 12.49], [-0.92, 3.92, 12.68], [-0.9, 1.4, 13.37], [-2.74, 5.59, 13.77], [-2.76, 3.09, 14.32], [-2.74, 0.83, 14.62], [-0.93, 4.28, 15.01], [-0.91, 6.55, 15.28], [-0.96, 2.08, 15.87], [-2.83, 4.9, 16.21], [-2.71, 0.45, 16.85], [-2.81, 2.66, 17.45], [-0.95, 6.25, 17.64], [-0.96, 3.91, 17.59], [-0.5, 1.58, 18.7], [-2.95, 5.11, 18.66], [-13.87, 0.46, 7.26], [-13.87, 2.73, 7.34], [-12.02, 6.28, 7.72], [-12.02, 3.98, 7.85], [-12.02, 1.61, 8.41], [-13.87, 5.44, 8.81], [-13.87, 3.05, 9.61], [-13.87, 0.75, 9.57], [-12.02, 4.26, 10.12], [-12.02, 6.56, 10.2], [-12.02, 1.97, 10.91], [-13.87, 4.97, 11.31], [-13.87, 0.42, 11.88], [-13.87, 2.7, 12.09], [-12.02, 6.2, 12.49], [-12.02, 3.92, 12.68], [-12.07, 1.42, 13.36], [-13.89, 5.59, 13.78], [-13.9, 3.08, 14.33], [-13.9, 0.83, 14.74], [-12.02, 4.29, 14.97], [-12.04, 6.57, 15.16], [-12.09, 2.09, 15.81], [-13.83, 4.84, 16.22], [-13.83, 0.3, 17.0], [-13.86, 2.64, 17.19], [-11.94, 6.03, 17.4], [-11.92, 3.75, 17.71], [-10.62, 1.91, 18.94], [-13.81, 5.21, 18.62], [-1.23, 5.14, 31.27], [-4.14, 2.74, 31.26], [-2.69, 0.44, 30.67], [-3.86, 5.15, 29.9], [-1.53, 2.73, 29.91], [-0.22, 0.44, 29.37], [-3.96, 2.77, 28.53], [-1.42, 5.12, 28.54], [-2.69, 0.44, 27.8], [-3.95, 5.1, 27.15], [-1.43, 2.78, 27.15], [-0.23, 0.44, 26.51], [-1.46, 5.11, 25.72], [-3.92, 2.77, 25.73], [-2.69, 0.44, 24.98], [-1.46, 2.78, 24.27], [-3.9, 5.09, 24.29], [-0.22, 0.43, 23.6], [-1.51, 5.09, 22.89], [-3.88, 2.78, 22.92], [-2.69, 0.41, 22.26], [-3.92, 5.08, 21.44], [-1.54, 2.74, 21.43], [-0.26, 0.4, 20.74], [-3.93, 2.96, 19.9], [-1.14, 4.98, 19.98], [-2.72, 0.5, 19.56], [-6.16, 5.14, 31.27], [-9.07, 2.74, 31.26], [-7.62, 0.44, 30.67], [-8.79, 5.15, 29.9], [-6.46, 2.73, 29.91], [-5.15, 0.44, 29.37], [-8.89, 2.77, 28.53], [-6.35, 5.12, 28.54], [-7.62, 0.44, 27.8], [-8.88, 5.1, 27.15], [-6.36, 2.78, 27.15], [-5.16, 0.44, 26.51], [-6.39, 5.11, 25.72], [-8.86, 2.77, 25.73], [-7.62, 0.44, 24.98], [-6.41, 2.79, 24.31], [-8.84, 5.09, 24.28], [-5.15, 0.43, 23.67], [-6.39, 5.13, 22.83], [-8.84, 2.79, 22.9], [-7.63, 0.41, 22.34], [-8.84, 5.11, 21.42], [-6.41, 2.71, 21.6], [-5.06, 0.66, 20.89], [-8.57, 2.74, 19.98], [-6.71, 4.6, 19.78], [-7.43, 0.21, 19.69], [-11.09, 5.14, 31.27], [-14.0, 2.74, 31.26], [-12.55, 0.44, 30.67], [-13.72, 5.15, 29.9], [-11.39, 2.73, 29.91], [-10.08, 0.44, 29.37], [-13.82, 2.77, 28.53], [-11.28, 5.12, 28.54], [-12.56, 0.44, 27.8], [-13.81, 5.1, 27.15], [-11.29, 2.78, 27.15], [-10.09, 0.44, 26.51], [-11.32, 5.11, 25.72], [-13.79, 2.77, 25.73], [-12.55, 0.44, 24.98], [-11.36, 2.79, 24.28], [-13.77, 5.09, 24.29], [-10.1, 0.44, 23.6], [-11.35, 5.11, 22.87], [-13.78, 2.78, 22.82], [-12.54, 0.46, 22.22], [-13.77, 5.16, 21.48], [-11.34, 2.8, 21.44], [-10.07, 0.47, 20.8], [-13.62, 3.06, 19.76], [-11.59, 4.93, 19.85], [-12.65, 0.58, 19.42]], "largest_force_eV_per_A": 0.046}, "notes_on_the_results": {"warnings": ["The joined cell has rearranged, moving an atom of Ni in Ni₂Si by 1.6 Å, and another search could end elsewhere."]}, "run_times": ["structure search with the learned potential PET-MAD and D3 (201 atoms): 749 s on 16 vCPUs (AMD EPYC).", "r²SCAN+rVV10 relaxation of a slab in our DFT code, 7 runs (81 to 201 atoms): 92 to 662 s each on 16 vCPUs (AMD EPYC, Intel Xeon).", "r²SCAN+rVV10 single point of a slab in our DFT code, 3 runs (201 atoms): 256 to 321 s each on 60 vCPUs (AMD EPYC, Intel Xeon).", "r²SCAN+rVV10 single point of a slab in our DFT code, 4 runs (81 to 120 atoms): 75 to 197 s each on 16 vCPUs (AMD EPYC, Intel Xeon)."]}